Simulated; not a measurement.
{"material": "amorphous SiO₂/largely crystalline HfO₂ with an oxide layer of 50% Ga and 50% V", "family": "dipole layers between amorphous silica and largely crystalline hafnia", "design": {"dopant": "V", "codopant": "Ga", "share": 50}, "added_cations_1e14_per_cm2": {"Ga": 3.63, "V": 3.63}, "method": "Learned potentials made this structure. NEP89 quenched the two films, and PET-MAD relaxed them, and then, with every mass set to 25 u, melted the middle of the stack at 5000 K, held it at 3200 K for 4.5 ps, cooled it to 1400 K in 9 ps and then to 100 K, and relaxed it. r²SCAN at 500 eV (PAW, Γ point, dipole correction) then relaxed it for up to 12 steps, towards 0.12 eV/Å. Atoms tagged 0 stayed where the potentials put them, and those tagged 2 moved as one body. The undoped stacks' and crystalline oxides' values were calculated beforehand in the DFT code, with the same PAW files. A threshold shift is the vacuum step of a blank, which is the same stack with a layer of HfO₂, less this stack's.", "check_against_measurements": "This method missed its check: for six elements, differences between mean shifts were 0.32 V off, where 0.25 was allowed and predicting no change gives 0.44. That supports a large change's direction, and not its size. The other quantities are unchecked. No measured shift was compared for Ga. No measured shift was compared for V.", "limits": "There is no silicon channel, gate metal or fixed charge, and the layer was put at the interface by hand. The potentials have no explicit long-range electrostatics. PET-MAD's energies favour large dipoles more than r²SCAN's do, so it probably exaggerates differences between layers. The slab's free faces can set its gap. The melt's height is fixed by an assumed volume for each oxide, which the added thickness mostly repeats.", "note": "This is one small glass. Its step scatters from glass to glass by 0.6 to 1.2 V, depending on the layer, so only the mean of many is a prediction. A state's shares are as the DFT code divides it among the atoms, and another division would give other shares.", "zero_of_the_shifts": "The blank only adds HfO₂ to HfO₂, which should shift nothing, yet its vacuum step lies 0.26 ± 0.05 V from that of the stack with no layer, for an unknown cause. So the zero of these shifts is unsure by about that much, and those from the blank were mostly more negative than the measured ones. This layer's mean shift is negative from the blank and positive from the stack with no layer, so the calculation doesn't show which way it moves a threshold.", "threshold_shift_of_all_cells_V": {"mean": -0.063, "standard_error": 0.073, "cells": 124, "mean_from_the_stack_with_no_layer": 0.216}, "r2SCAN": {"vacuum_step_hafnia_less_silica_eV": -1.216, "slab_gap_eV": 1.827, "highest_filled_state_shares": {"O": 0.94, "Si": 0.0, "Hf": 0.01, "Ga": 0.04, "V": 0.0}, "lowest_empty_state_shares": {"O": 0.24, "Si": 0.0, "Hf": 0.03, "Ga": 0.0, "V": 0.72}, "threshold_shift_V": -0.014, "largest_force_left_eV_per_angstrom": 0.101, "dopants": {"Ga": {"effective_coordination_number": 3.82, "oxygen_bond_angstrom": 1.86, "share_of_its_oxygens_on_Si": 0.08, "share_of_its_oxygens_on_Hf": 0.54}, "V": {"effective_coordination_number": 4.11, "oxygen_bond_angstrom": 1.751, "share_of_its_oxygens_on_Si": 0.0, "share_of_its_oxygens_on_Hf": 0.67}}, "Si_O_Si_bridges": 48, "oxygens_on_one_Si": 0, "O_O_bonds": 0}, "structure_from_the_learned_potentials": {"cell_angstrom": [10.5, 10.5, 29.0], "elements": "O Si O O Si Si O O O O O Si O Si O Si O O Si O O O O Si Si O Si O Si O Si O O O Si Si O O Si O O O Si O Si O Si Si Si O O O Si Si O O O Si O O O O O O O Si O O O O O O O O O Hf Hf O O O O O O O O Hf O O O O O O O Hf O O O O O O Hf Hf O O O O Hf O Hf Hf O O O Hf Hf O O O O Hf O O O Hf O Hf O O O Hf Hf Hf O Hf O Hf O Hf Hf Hf Hf O O Hf O O O O O Ga O Ga O O O O O O O O O V V Ga V Ga O V", "tags": "100000110010011000101101101111001010101110010001001100001110001000001010212211122222122112221212211112211111122111121221112122222222221111221111111111111111111111111111", "positions_angstrom": [[8.416, 9.441, 9.44], [5.124, 1.172, 6.04], [5.323, 3.706, 8.378], [8.865, 1.651, 5.743], [7.66, 2.62, 6.262], [10.136, 1.412, 6.713], [7.724, 1.346, 12.186], [3.733, 0.396, 10.21], [8.237, 4.099, 6.009], [4.528, 6.225, 8.384], [0.303, 8.435, 12.08], [8.641, 9.618, 7.87], [7.549, 8.554, 5.018], [3.472, 0.906, 11.727], [3.07, 2.46, 11.72], [0.167, 6.698, 8.404], [8.772, 8.165, 7.168], [3.753, 8.69, 8.845], [2.824, 9.974, 9.227], [9.89, 0.076, 7.591], [9.874, 4.27, 9.97], [1.356, 5.473, 14.238], [0.75, 8.021, 7.608], [9.792, 7.34, 11.403], [0.954, 9.87, 11.619], [2.434, 0.303, 7.903], [7.323, 8.677, 10.368], [8.234, 7.813, 11.386], [2.317, 3.471, 10.71], [3.291, 4.298, 9.746], [5.025, 7.752, 8.428], [9.002, 6.321, 5.199], [6.149, 1.781, 10.118], [10.246, 2.674, 7.741], [9.248, 1.656, 11.678], [6.013, 2.256, 8.574], [10.303, 0.465, 11.98], [3.163, 4.462, 6.98], [10.279, 2.819, 9.336], [1.408, 4.472, 11.593], [6.472, 9.791, 11.146], [3.552, 1.296, 5.659], [1.809, 5.321, 6.678], [2.328, 10.42, 12.347], [9.44, 5.14, 6.228], [1.423, 5.681, 8.231], [2.34, 0.419, 6.294], [10.291, 4.454, 11.556], [8.935, 7.883, 5.559], [7.305, 10.165, 7.145], [1.443, 9.671, 10.061], [9.706, 3.108, 12.29], [4.047, 4.688, 8.372], [1.264, 8.144, 6.058], [5.156, 1.198, 7.678], [0.493, 4.634, 5.958], [6.256, 7.836, 9.494], [6.358, 0.863, 11.446], [9.264, 1.772, 10.05], [9.471, 5.82, 7.705], [0.996, 1.225, 5.888], [10.416, 8.448, 5.155], [9.773, 5.877, 12.128], [2.024, 6.709, 5.812], [6.22, 2.295, 5.55], [6.49, 9.203, 6.097], [7.465, 2.416, 7.866], [5.609, 8.139, 6.952], [10.304, 7.128, 9.885], [2.268, 9.375, 5.771], [1.312, 2.534, 9.815], [5.518, 10.246, 5.362], [4.385, 5.033, 23.932], [4.979, 2.748, 14.835], [6.87, 10.282, 22.164], [8.344, 3.282, 23.551], [9.359, 6.828, 19.879], [2.933, 8.561, 20.23], [1.368, 8.619, 16.388], [1.62, 3.279, 22.166], [4.387, 8.531, 23.929], [6.867, 3.283, 22.169], [9.592, 3.29, 21.964], [4.388, 1.532, 23.929], [8.208, 5.043, 20.139], [5.755, 5.033, 22.459], [4.345, 10.284, 21.972], [9.086, 9.955, 15.307], [5.865, 10.127, 15.372], [1.62, 6.778, 22.168], [1.945, 1.527, 23.979], [9.64, 1.534, 23.918], [0.289, 1.414, 20.174], [0.506, 5.029, 22.451], [8.351, 0.407, 18.049], [7.199, 8.533, 23.98], [1.944, 5.026, 23.981], [10.34, 9.5, 18.163], [6.658, 4.749, 16.477], [2.963, 1.396, 19.795], [1.511, 5.121, 18.692], [0.509, 8.528, 22.448], [4.341, 6.784, 21.973], [5.499, 5.02, 20.204], [0.218, 6.848, 18.411], [0.25, 3.321, 18.53], [6.852, 1.58, 18.602], [0.891, 5.041, 16.716], [9.83, 8.594, 16.414], [0.51, 1.528, 22.448], [7.2, 1.531, 23.979], [5.449, 1.562, 20.239], [5.571, 6.99, 18.349], [9.365, 10.345, 19.737], [4.105, 3.276, 19.82], [1.945, 8.53, 23.979], [2.73, 6.783, 18.351], [6.869, 6.782, 22.169], [1.622, 10.279, 22.163], [3.25, 9.154, 15.973], [5.475, 8.478, 20.329], [3.541, 7.503, 14.929], [9.638, 5.034, 23.925], [9.308, 3.338, 19.907], [9.64, 8.53, 23.92], [8.346, 6.78, 23.552], [4.34, 3.287, 21.974], [9.592, 6.783, 21.964], [7.198, 5.032, 23.982], [3.09, 3.278, 23.558], [8.346, 10.28, 23.549], [5.757, 1.531, 22.457], [9.595, 10.282, 21.964], [3.092, 10.278, 23.555], [0.19, 8.552, 20.365], [6.794, 5.14, 18.59], [1.415, 1.034, 17.515], [4.101, 6.828, 19.882], [3.092, 6.778, 23.558], [5.758, 8.532, 22.457], [4.258, 10.153, 19.783], [8.022, 3.418, 18.248], [0.235, 5.111, 20.326], [1.571, 8.464, 18.671], [7.133, 1.836, 16.393], [3.254, 0.232, 14.923], [7.534, 8.708, 17.087], [3.329, 9.557, 17.98], [5.924, 10.12, 18.514], [7.526, 0.011, 16.069], [7.986, 6.731, 18.364], [4.89, 1.002, 14.734], [3.995, 5.316, 13.44], [5.347, 3.259, 18.165], [8.065, 8.657, 19.826], [2.659, 3.366, 18.342], [3.656, 4.98, 16.11], [3.005, 5.037, 20.148], [9.684, 6.784, 15.519], [9.376, 3.969, 15.257], [8.176, 1.631, 20.174], [3.144, 5.814, 14.671], [0.031, 5.3, 15.352], [5.042, 3.8, 16.26], [6.785, 8.353, 18.571], [7.984, 3.45, 16.267], [4.995, 0.913, 12.44], [1.523, 1.97, 18.77]]}, "structure_after_r2SCAN": {"cell_angstrom": [10.5, 10.5, 29.0], "elements": "O Si O O Si Si O O O O O Si O Si O Si O O Si O O O O Si Si O Si O Si O Si O O O Si Si O O Si O O O Si O Si O Si Si Si O O O Si Si O O O Si O O O O O O O Si O O O O O O O O O Hf Hf O O O O O O O O Hf O O O O O O O Hf O O O O O O Hf Hf O O O O Hf O Hf Hf O O O Hf Hf O O O O Hf O O O Hf O Hf O O O Hf Hf Hf O Hf O Hf O Hf Hf Hf Hf O O Hf O O O O O Ga O Ga O O O O O O O O O V V Ga V Ga O V", "tags": "100000110010011000101101101111001010101110010001001100001110001000001010212211122222122112221212211112211111122111121221112122222222221111221111111111111111111111111111", "positions_angstrom": [[8.411, 9.444, 9.441], [5.124, 1.172, 6.04], [5.323, 3.706, 8.378], [8.865, 1.651, 5.743], [7.66, 2.62, 6.262], [10.136, 1.412, 6.713], [7.773, 1.33, 12.176], [3.75, 0.407, 10.243], [8.237, 4.099, 6.009], [4.528, 6.225, 8.384], [0.297, 8.47, 12.06], [8.641, 9.618, 7.87], [7.549, 8.554, 5.018], [3.504, 0.914, 11.776], [3.07, 2.46, 11.734], [0.167, 6.698, 8.404], [8.772, 8.165, 7.168], [3.753, 8.69, 8.845], [2.853, 9.991, 9.235], [9.89, 0.076, 7.591], [9.904, 4.284, 9.98], [1.959, 6.309, 13.841], [0.75, 8.021, 7.608], [9.8, 7.36, 11.394], [0.994, 9.883, 11.612], [2.434, 0.303, 7.903], [7.322, 8.67, 10.368], [8.235, 7.803, 11.381], [2.326, 3.467, 10.716], [3.295, 4.299, 9.752], [5.025, 7.752, 8.428], [9.002, 6.321, 5.199], [6.201, 1.781, 10.096], [10.246, 2.674, 7.741], [9.293, 1.672, 11.683], [6.013, 2.256, 8.574], [10.383, 0.514, 11.961], [3.163, 4.462, 6.98], [10.294, 2.83, 9.337], [1.425, 4.458, 11.619], [6.478, 9.791, 11.149], [3.552, 1.296, 5.659], [1.809, 5.321, 6.678], [2.38, 10.376, 12.37], [9.44, 5.14, 6.228], [1.423, 5.681, 8.231], [2.34, 0.419, 6.294], [10.308, 4.469, 11.569], [8.935, 7.883, 5.559], [7.305, 10.165, 7.145], [1.473, 9.684, 10.06], [9.7, 3.133, 12.303], [4.047, 4.688, 8.372], [1.264, 8.144, 6.058], [5.156, 1.198, 7.678], [0.493, 4.634, 5.958], [6.258, 7.841, 9.487], [6.42, 0.866, 11.409], [9.281, 1.792, 10.057], [9.471, 5.82, 7.705], [0.996, 1.225, 5.888], [10.416, 8.448, 5.155], [9.834, 5.909, 12.139], [2.024, 6.709, 5.812], [6.22, 2.295, 5.55], [6.49, 9.203, 6.097], [7.465, 2.416, 7.866], [5.609, 8.139, 6.952], [10.3, 7.138, 9.878], [2.268, 9.375, 5.771], [1.326, 2.542, 9.811], [5.518, 10.246, 5.362], [4.946, 5.855, 23.556], [5.478, 3.536, 14.427], [7.43, 11.104, 21.788], [8.905, 4.104, 23.175], [9.927, 7.653, 19.502], [3.495, 9.381, 19.844], [1.893, 9.458, 16.025], [2.18, 4.101, 21.789], [4.948, 9.353, 23.552], [7.427, 4.105, 21.792], [10.152, 4.113, 21.588], [4.948, 2.354, 23.553], [8.765, 5.857, 19.729], [6.315, 5.855, 22.082], [4.905, 11.106, 21.595], [9.444, 10.692, 14.956], [6.075, 10.954, 15.202], [2.18, 7.601, 21.791], [2.506, 2.349, 23.603], [10.2, 2.356, 23.541], [0.853, 2.23, 19.791], [1.067, 5.852, 22.074], [8.857, 1.181, 17.715], [7.76, 9.356, 23.604], [2.505, 5.849, 23.604], [10.816, 10.247, 17.795], [7.286, 5.511, 16.08], [3.515, 2.22, 19.428], [2.078, 5.933, 18.318], [1.07, 9.35, 22.072], [4.902, 7.606, 21.597], [6.067, 5.815, 19.812], [0.777, 7.637, 18.033], [0.816, 4.141, 18.146], [7.41, 2.408, 18.259], [1.554, 5.862, 16.32], [10.346, 9.398, 16.038], [1.07, 2.35, 22.071], [7.761, 2.353, 23.602], [6.004, 2.414, 19.87], [6.129, 7.774, 17.999], [9.902, 11.154, 19.372], [4.675, 4.106, 19.434], [2.506, 9.352, 23.603], [3.29, 7.605, 17.976], [7.429, 7.604, 21.793], [2.183, 11.102, 21.786], [3.788, 10.029, 15.595], [6.043, 9.288, 19.932], [4.064, 8.392, 14.515], [10.199, 5.857, 23.548], [9.878, 4.162, 19.53], [10.2, 9.353, 23.544], [8.906, 7.602, 23.176], [4.9, 4.11, 21.598], [10.153, 7.605, 21.587], [7.758, 5.854, 23.606], [3.651, 4.1, 23.182], [8.906, 11.103, 23.173], [6.317, 2.354, 22.081], [10.156, 11.105, 21.587], [3.652, 11.1, 23.179], [0.764, 9.37, 19.985], [7.37, 5.962, 18.19], [1.925, 1.81, 17.195], [4.65, 7.637, 19.506], [3.652, 7.6, 23.182], [6.318, 9.355, 22.081], [4.782, 10.986, 19.407], [8.611, 4.205, 17.86], [0.789, 5.924, 19.954], [2.122, 9.281, 18.27], [7.651, 2.604, 16.02], [3.514, 1.094, 14.531], [7.91, 9.525, 16.718], [3.862, 10.412, 17.605], [6.458, 10.954, 18.197], [7.866, 0.74, 15.748], [8.544, 7.587, 17.993], [5.178, 1.819, 14.377], [4.583, 6.252, 12.975], [5.906, 4.083, 17.763], [8.622, 9.465, 19.505], [3.226, 4.175, 17.963], [4.321, 5.846, 15.651], [3.56, 5.858, 19.779], [10.275, 7.552, 15.169], [10.024, 4.728, 14.929], [8.738, 2.46, 19.819], [3.746, 6.688, 14.242], [0.651, 6.091, 14.974], [5.652, 4.609, 15.838], [7.307, 9.173, 18.27], [8.6, 4.182, 15.9], [5.081, 1.04, 12.382], [2.072, 2.786, 18.418]]}, "run_times": ["melt and quench of 2 cells with the learned potential PET-MAD, 64 runs (168 atoms): 2,579 to 6,578 s each on 4 vCPUs (AMD EPYC, Intel Xeon).", "r²SCAN relaxation, 128 runs (168 atoms): 126 to 1,663 s each on 16 vCPUs (AMD EPYC, Intel Xeon).", "HSE06 single point, 4 runs (168 atoms): 616 to 1,709 s each on 16 vCPUs (AMD EPYC, Intel Xeon)."]}